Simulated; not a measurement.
{"material": "amorphous Ta₅₆Hf₁₇Al₁₅Zr₁₂ oxide", "family": "optical oxide films and glasses", "design": {"base": "Ta", "second": "Zr", "second_percent": 12, "third": "Hf", "third_percent": 17, "fourth": "Al", "fourth_percent": 15}, "nominal_atomic_percent": {"Al": 4.68, "Hf": 5.3, "O": 68.8, "Ta": 17.47, "Zr": 3.74}, "method": "One cell of this glass, which learned potentials quenched from the melt and DFT then relaxed. One cell's values scatter about the glass's. Springs kept the hot anions from pairing. So fast a quench leaves more disorder than a real glass has, and the composition may really crystallise or unmix. VASP then calculated the cells in r²SCAN+rVV10 at one k-point, without spin. A cell counts as relaxed if no force is over 0.15 eV/Å. A learned potential proposes how the ions follow a strain or a field, and directions in which it slides are pinned. That can leave one cell's modulus a fifth too high. The moduli are Voigt's averages, an upper bound. Neighbours are counted within 1.32 times the cation's usual distance to its three nearest anions, and their means are over the cations. The mean bond length averages each kind of bond's median. The formation energy is from the elements' crystals and molecules, whose runs had their own cutoff and k-meshes, with no correction. The electrons' responses are plain r²SCAN's. The spectrum is of independent electrons on a finer mesh, with the empty bands raised by HSE06's shift. Tauc's line is fitted where α is 30,000 to 200,000 per cm, and no gap is given where it ends well below the cells' lowest transitions. The index is at 633 nm, from ε∞ in a finite field, with that spectrum's dispersion.", "check_against_measurements": {"summary": "Against measurements on dense films and bulk glasses of oxides and oxynitrides, this method's mean error, and its root-mean-square error in a change, were: density 1% low and 5% (45 cases); Young's modulus 18% low and 21% (29 cases); index 1% high and 3% (34 cases); dielectric constant κ 3% low and 37% (76 cases); Tauc gap 13% low and 23% (31 cases, and 1 with no value). Over amorphous materials of all sorts, they were 1% high and 2% for 50 bond lengths, and 1% high and 13% for 53 coordination numbers. No formation energy or thermal conductivity was compared.", "properties": {"density": {"bar": "met", "least_change_taken_as_resolved": "12%"}, "Young's modulus": {"bar": "missed, with an error in a change of 21% (23% among films), against a bar of 11% and 64% for predicting no change", "least_change_taken_as_resolved": "26%"}, "refractive index": {"bar": "missed, with an error in a change of 4.1% among films, against a bar of 3.5% and 19% for predicting no change", "least_change_taken_as_resolved": "7%"}, "dielectric constant κ": {"bar": "missed, with an error in a change of 37% (45% among films), against a bar of 15% and 90% for predicting no change", "least_change_taken_as_resolved": "57%"}, "Tauc gap": {"bar": "missed, with an error in a change of 23%, against a bar of 9% and 39% for predicting no change", "least_change_taken_as_resolved": "26%"}, "mean bond length": {"bar": "missed, with an error in a change of 2.7% among films, against a bar of 2% and 22% for predicting no change", "least_change_taken_as_resolved": "4%"}, "mean coordination number": {"bar": "missed, with an error in a change of 13% (15% among films), against a bar of 10% and 69% for predicting no change", "least_change_taken_as_resolved": "17%"}}}, "atoms_in_the_cell": {"Al": 5, "Hf": 6, "O": 68, "Ta": 17, "Zr": 3}, "density_g_per_cm3": 7.565, "youngs_modulus_gpa": 121.454, "mean_coordination": 5.806, "mean_bond_length_angstrom": 1.998, "formation_energy_ev_per_atom": -3.228, "bulk_modulus_gpa": 93.86, "shear_modulus_gpa": 47.283, "failures": [], "structure_from_the_learned_potential": {"cubic_cell_side_angstrom": 10.777, "positions_angstrom": {"Al": [[4.192, 0.974, 4.701], [0.536, 4.939, 1.338], [6.65, 2.854, 9.058], [3.964, 9.862, 10.138], [5.941, 7.71, 9.152]], "Hf": [[3.952, 1.532, 8.296], [8.388, 10.281, 1.14], [6.752, 4.334, 1.408], [8.616, 6.161, 3.417], [9.801, 1.797, 8.143], [3.094, 10.035, 2.459]], "O": [[5.101, 4.298, 2.526], [10.255, 9.791, 2.405], [7.094, 4.289, 8.108], [6.77, 0.357, 0.174], [10.084, 6.682, 9.577], [4.284, 8.359, 3.33], [5.498, 9.426, 9.242], [7.761, 7.6, 8.846], [8.744, 10.062, 9.867], [1.361, 6.099, 4.566], [3.484, 0.841, 6.467], [10.006, 7.509, 3.487], [0.443, 8.876, 0.117], [4.004, 5.885, 4.467], [0.871, 8.642, 8.171], [0.43, 10.526, 5.101], [4.313, 6.638, 1.238], [1.161, 4.253, 2.841], [7.407, 8.806, 5.013], [6.913, 9.448, 7.308], [0.54, 3.409, 0.514], [8.504, 4.297, 2.44], [1.765, 8.383, 2.865], [8.191, 1.89, 9.317], [10.439, 2.456, 4.033], [5.886, 0.603, 5.202], [2.336, 10.613, 0.391], [6.06, 1.333, 8.19], [2.578, 8.289, 5.864], [8.929, 8.238, 1.072], [8.426, 0.446, 7.284], [2.93, 10.492, 4.443], [1.419, 3.547, 6.069], [0.752, 5.912, 7.161], [6.853, 6.444, 2.402], [5.895, 6.991, 7.405], [9.167, 1.173, 2.062], [6.515, 7.704, 0.138], [7.487, 6.296, 5.137], [2.328, 2.607, 8.611], [0.487, 0.318, 7.789], [4.738, 6.32, 9.437], [10.654, 3.596, 8.457], [8.665, 0.6, 4.482], [9.537, 4.845, 4.793], [4.423, 0.793, 2.795], [1.514, 6.448, 1.09], [7.722, 5.25, 10.668], [5.77, 4.747, 6.152], [0.319, 0.997, 10.144], [8.79, 6.0, 7.163], [6.794, 2.352, 2.215], [6.945, 9.387, 2.292], [3.28, 5.136, 7.165], [3.221, 2.47, 0.864], [1.375, 0.98, 2.486], [9.402, 8.355, 6.692], [2.195, 5.237, 9.575], [4.407, 0.835, 10.112], [2.955, 8.297, 10.017], [6.999, 3.606, 4.607], [9.914, 6.086, 1.415], [4.524, 9.452, 1.059], [2.826, 10.398, 8.615], [8.892, 2.959, 6.593], [4.824, 3.415, 8.544], [4.052, 2.776, 4.698], [6.05, 3.155, 10.721]], "Ta": [[10.552, 0.515, 3.562], [1.569, 4.225, 8.011], [7.205, 10.681, 8.945], [7.875, 4.483, 6.352], [1.1, 10.089, 9.551], [1.525, 1.847, 0.755], [5.701, 8.03, 1.925], [5.019, 4.268, 4.373], [7.605, 7.637, 6.593], [4.943, 5.16, 7.841], [8.428, 6.926, 10.525], [10.447, 7.206, 7.812], [3.071, 6.585, 10.639], [2.758, 7.324, 4.318], [0.573, 4.288, 4.596], [7.436, 10.561, 5.707], [0.071, 7.916, 1.79]], "Zr": [[8.345, 2.539, 3.461], [5.23, 1.545, 1.054], [1.968, 10.213, 6.413]]}}, "structure_relaxed_by_dft": {"cubic_cell_side_angstrom": 10.74, "positions_angstrom": {"Al": [[4.157, 1.001, 4.694], [0.497, 4.92, 1.324], [6.624, 2.839, 9.035], [3.941, 9.84, 10.103], [5.921, 7.666, 9.134]], "Hf": [[3.933, 1.531, 8.279], [8.412, 10.282, 1.122], [6.754, 4.295, 1.411], [8.582, 6.119, 3.418], [9.76, 1.76, 8.115], [3.076, 10.034, 2.449]], "O": [[5.072, 4.271, 2.476], [10.218, 9.758, 2.393], [7.066, 4.286, 8.116], [6.767, 0.335, 0.16], [10.056, 6.656, 9.512], [4.314, 8.384, 3.335], [5.469, 9.38, 9.206], [7.731, 7.602, 8.808], [8.759, 10.043, 9.809], [1.434, 6.069, 4.525], [3.458, 0.878, 6.444], [9.989, 7.453, 3.501], [0.432, 8.846, 0.125], [4.092, 5.935, 4.465], [0.857, 8.591, 8.128], [0.443, 10.429, 5.076], [4.267, 6.681, 1.273], [1.085, 4.23, 2.832], [7.327, 8.77, 4.96], [6.849, 9.416, 7.252], [0.532, 3.411, 0.479], [8.522, 4.273, 2.43], [1.784, 8.373, 2.85], [8.157, 1.877, 9.286], [10.437, 2.428, 4.072], [5.861, 0.656, 5.177], [2.324, 10.584, 0.37], [6.043, 1.324, 8.152], [2.621, 8.244, 5.89], [8.891, 8.231, 1.067], [8.404, 0.409, 7.249], [2.924, 10.445, 4.442], [1.428, 3.468, 6.071], [0.712, 5.844, 7.047], [6.832, 6.43, 2.402], [5.855, 6.943, 7.391], [9.201, 1.213, 2.041], [6.494, 7.678, 0.144], [7.43, 6.257, 5.119], [2.298, 2.59, 8.668], [0.488, 0.308, 7.743], [4.707, 6.292, 9.436], [10.568, 3.579, 8.401], [8.647, 0.571, 4.437], [9.513, 4.831, 4.812], [4.401, 0.812, 2.814], [1.486, 6.425, 1.12], [7.68, 5.232, 10.632], [5.744, 4.657, 6.157], [0.29, 0.99, 10.097], [8.734, 5.983, 7.138], [6.799, 2.311, 2.227], [6.954, 9.411, 2.278], [3.251, 5.089, 7.144], [3.228, 2.454, 0.875], [1.41, 0.962, 2.475], [9.342, 8.337, 6.644], [2.131, 5.252, 9.528], [4.401, 0.835, 10.074], [2.918, 8.287, 10.017], [6.977, 3.663, 4.529], [9.846, 6.086, 1.374], [4.528, 9.472, 1.058], [2.822, 10.354, 8.578], [8.802, 2.897, 6.531], [4.797, 3.394, 8.565], [3.993, 2.801, 4.658], [6.044, 3.108, 10.703]], "Ta": [[10.549, 0.518, 3.564], [1.539, 4.186, 7.983], [7.177, 10.631, 8.908], [7.82, 4.46, 6.338], [1.08, 10.04, 9.502], [1.526, 1.849, 0.728], [5.711, 8.042, 1.932], [5.016, 4.262, 4.336], [7.545, 7.62, 6.558], [4.913, 5.133, 7.832], [8.42, 6.9, 10.495], [10.394, 7.156, 7.734], [3.045, 6.571, 10.622], [2.812, 7.337, 4.306], [0.591, 4.3, 4.624], [7.394, 10.524, 5.658], [0.073, 7.891, 1.805]], "Zr": [[8.351, 2.523, 3.475], [5.236, 1.508, 1.069], [1.981, 10.161, 6.39]]}}, "run_times": ["melt and quench on the learned potential PET-MAD-S 1.6 (with VASP's single points, to correct its pressure), 6 runs (99 to 100 atoms): 4,722 to 6,425 s each on 4 vCPUs (AMD EPYC, Intel Xeon).", "r²SCAN+rVV10 relaxation in VASP, 6 runs (99 to 100 atoms): 613 to 1,842 s each on 16 vCPUs (AMD EPYC, Intel Xeon).", "r²SCAN response to a field in VASP, 4 runs (99 to 100 atoms): 1,066 to 3,986 s each on 16 vCPUs (AMD EPYC, Intel Xeon).", "r²SCAN+rVV10 force constants in VASP, 4 runs (99 to 100 atoms): 483 to 1,973 s each on 16 vCPUs (AMD EPYC, Intel Xeon).", "r²SCAN+rVV10 elastic constants in VASP, 6 runs (99 to 100 atoms): 756 to 1,313 s each on 16 vCPUs (AMD EPYC, Intel Xeon).", "HSE06 levels in VASP, 4 runs (99 to 100 atoms): 138 to 279 s each on 16 vCPUs (AMD EPYC, Intel Xeon).", "r²SCAN optical spectrum in VASP, 4 runs (99 to 100 atoms): 566 to 899 s each on 16 vCPUs (AMD EPYC, Intel Xeon)."]}